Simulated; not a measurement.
{"formula": "K3NaMnCl6", "space_group": "R-3c", "property": "altermagnetism and spin splitting", "method": {"name": "r²SCAN+U+rVV10 (U = 1.7 eV on Mn)", "program": "dft", "known_error": "Its classing of a given order agreed with a second analysis for all 137 antiferromagnets in our tests, and r²SCAN overstated the largest splitting by 40% in the one metal that we set against photoemission (Yang et al., arXiv:2405.12575)."}, "notes": ["These values belong to the calculated collinear order, which may well not be the real one, and another order would have others.", "The splittings leave out spin–orbit coupling, and are between each band and the same band of the other spin at its k-point. Bands are paired in order of energy, which understates a splitting where they cross.", "A mean splitting is over a k-mesh with points where symmetry allows no splitting, which in our tests made it typically 5% too low, and can hide most of a small one.", "The remaining notes are on the crystal's structure and ground state.", "In our tests on five chlorides and bromides, the gap in r²SCAN with a U was up to 1.5 eV too narrow.", "r²SCAN+U+rVV10 can choose the wrong magnetic order, or give one to a crystal that really has none."], "caution": "Some of these results are doubtful; see the notes after them.", "values": {"is_altermagnet": true, "largest_spin_moment_within_a_sphere_μB": 4.49, "wave_type": "g", "mean_splitting_in_the_top_1_eV_of_filled_states_eV": 0.001, "mean_splitting_in_the_bottom_1_eV_of_empty_states_eV": 0.004, "largest_splitting_in_those_filled_states_eV": 0.003, "is_clearly_below_other_sorts_of_order": false, "best_other_order_less_best_altermagnet_meV_per_magnetic_atom": -0.1}, "structure": {"cell": {"a": 11.932, "c": 13.778}, "sites": [["K", "18e", 0.3793, 0, 0.25], ["Na", "6a", 0, 0, 0.25], ["Mn", "6b", 0, 0, 0], ["Cl", "36f", 0.0282, 0.1834, 0.3898]], "relaxed_in": "r²SCAN+U+rVV10 (U = 1.7 eV on Mn)", "starting_structure": "a measured one from the Crystallography Open Database"}, "ground_state": {"method": "r²SCAN+U+rVV10", "program": "dft", "energy_above_hull_meV_per_atom": 0, "magnetic_order": "antiferromagnetic", "kind_of_order_is_decided_in_this_method": false}, "notes_on_the_results": {"notes": ["In the calculated order, spins are opposed in all of the Mn–Mn pairs at 6.89 Å and in all at 7.26 Å. The real crystal's pattern can be another.", "It is an altermagnet, of g-wave type. No translation or inversion takes one spin's atoms to the other's, but a twofold rotation does. So the two spins' bands are split, with a sign that changes across four surfaces through Γ. Of the orders that were searched, the best that isn't an altermagnet lies within 0.5 meV per Mn of it, which is too close to rank. That compares the best order of each sort on the structure and k-points of the search's rougher runs, and so leaves out what each gains by relaxing. An order that alternates from cell to cell is no altermagnet. For each of the 3 distinct ways to double the cell, the one that is most like this order was also run, with no atom moved from this order's own relaxed structure. The lowest of those, which alternates across the (021) planes, lies within 0.5 meV per Mn of it, which is too close to rank. The energy that is given for the best other order counts the lowest of the doubled cells too.", "The remaining notes are on the crystal's structure and ground state.", "The magnetic order is undecided, since the lowest states are too close to rank with confidence.", "The gap depends on the order: in r²SCAN+U+rVV10 and on the same k-points, another state, with a net moment of 5.0 μB per formula unit, has a gap that is 0.17 eV narrower."]}, "run_times": {"this_property": ["r²SCAN+U+rVV10 single point, 4 runs (spin-polarised): from 13 s (22 atoms, 4×4×4 k-mesh) to 50 s (44 atoms, 32 k-points) on 16 vCPUs (AMD EPYC), summing to 2.2 min."]}}